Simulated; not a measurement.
{"formula": "CaPtP", "space_group": "P2_13", "property": "Bader charges", "method": {"name": "r²SCAN, with Bader's analysis of the density", "program": "our DFT code", "known_error": "In our tests on over 100 crystals, our DFT code's and VASP's mean charges of an element differed by 0.01 e in the median, and by about 0.3 e at most, in perchlorates, where our DFT code's match a calculation with all the electrons."}, "notes": ["A Bader charge is not an oxidation state: in a salt it's usually smaller, and in an alloy it also counts how the atoms share the space.", "Our own script averages the atoms' charges, and gives any maximum of the density on a bond between two like atoms of a non-metal or metalloid to those atoms.", "Electrons between the atoms, as in an electride, count as an atom's unless the density has a maximum there.", "The values leave out spin–orbit coupling."], "caution": "The crystal's structure or ground state is in some doubt; see the notes after the results.", "values": {"mean_charges_e": {"Ca": 1.43, "Pt": -0.93, "P": -0.5}, "mean_basin_volumes_Å3": {"Ca": 13.8, "Pt": 26.9, "P": 19.7}}, "structure": {"cell": {"a": 6.227}, "sites": [["Ca", "4a", 0.0924, 0.0924, 0.0924], ["Pt", "4a", 0.4177, 0.4177, 0.4177], ["P", "4a", 0.8132, 0.8132, 0.8132]], "relaxed_in": "r²SCAN", "starting_structure": "a calculated one from the Alexandria database"}, "ground_state": {"method": "r²SCAN", "program": "our DFT code", "energy_above_hull_meV_per_atom": 39, "magnetic_order": "none"}, "notes_on_the_results": {"notes": ["The remaining notes are on the crystal's structure and ground state.", "The crystal lies 39 meV per atom above another structure of this formula, one from the Materials Project in space group Pmc2_1."]}, "run_times": {"this_property": ["Our DFT code, r²SCAN single point with Bader charges (12 atoms, 432 k-points): 51 s on 4 vCPUs (Intel Xeon)."]}}